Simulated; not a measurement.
{"formula": "Pb10O4(BO3)3I3", "space_group": "Cc", "property": "relaxed structure and formation energy", "method": {"name": "r²SCAN", "program": "dft", "known_error": "On oxides and halides in our tests, it missed measured formation enthalpies by 0.07 eV per atom and volumes by 1% on average. Its competing phases and elements may have used any of our builds. Put on one zero, their energies agreed within 0.13 meV per atom in nine of ten, but about one magnetic run in fifty ended in another state."}, "notes": ["A learned potential took the relaxation's first steps, and DFT finished it. No distortion of lower symmetry was looked for, except any that an order of spins or orbitals brings, so the crystal may be unstable against one.", "The values with spin–orbit coupling rest on a further run, with no atom moved. All the others leave it out. In our tests on four compounds of Pb, formation energies lay 0.12 eV per atom below measured enthalpies on average without the coupling, and 0.03 below with it.", "The hull is built from a list of measured and predicted phases of these elements, in the same method. Most of those were relaxed by a learned potential and then loosely by DFT, which in a few left the potential's cell as it was.", "Without spin–orbit coupling, which lowers free atoms of Tl, Pb, Bi and Po, the cohesive energy is too high.", "A label such as Pb1 counts that element's sites, in the structure's order.", "Our list of phases has no other structure of this formula, so none was compared.", "The gap in r²SCAN is typically 20 to 30% too narrow, by our tests.", "With spin–orbit coupling a gap in r²SCAN is usually too narrow, so it needn't be nearer the real one than the gap without."], "caution": "Some of these results are doubtful; see the notes after them.", "structure": {"cell": {"a": 16.91, "b": 9.132, "c": 17.2, "beta": 115.8}, "sites": [["Pb", "4a", 0, 0.0266, 0], ["Pb", "4a", 0.0603, 0.4706, 0.7936], ["Pb", "4a", 0.112, 0.3203, 0.598], ["Pb", "4a", 0.1708, 0.0317, 0.8902], ["Pb", "4a", 0.183, 0.2535, 0.2318], ["Pb", "4a", 0.2559, 0.3537, 0.4518], ["Pb", "4a", 0.2971, 0.3353, 0.829], ["Pb", "4a", 0.3696, 0.2508, 0.0576], ["Pb", "4a", 0.388, 0.0422, 0.4056], ["Pb", "4a", 0.4342, 0.3377, 0.6867], ["B", "4a", 0.0276, 0.2526, 0.3884], ["B", "4a", 0.0812, 0.0854, 0.7088], ["B", "4a", 0.4743, 0.0881, 0.592], ["O", "4a", 0.0159, 0.3611, 0.1768], ["O", "4a", 0.0361, 0.2088, 0.4692], ["O", "4a", 0.0362, 0.1281, 0.6232], ["O", "4a", 0.0733, 0.0568, 0.2333], ["O", "4a", 0.0945, 0.3234, 0.3798], ["O", "4a", 0.1344, 0.182, 0.7697], ["O", "4a", 0.1969, 0.4644, 0.3169], ["O", "4a", 0.2539, 0.1524, 0.3647], ["O", "4a", 0.3045, 0.1418, 0.927], ["O", "4a", 0.3659, 0.442, 0.9638], ["O", "4a", 0.4248, 0.1816, 0.5272], ["O", "4a", 0.4499, 0.2751, 0.8181], ["O", "4a", 0.483, 0.0575, 0.0737], ["I", "4a", 0.1544, 0.353, 0.0073], ["I", "4a", 0.273, 0.048, 0.638], ["I", "4a", 0.3992, 0.35, 0.2862]], "relaxed_in": "r²SCAN", "before_relaxation": {"source": "a measured one from the Crystallography Open Database", "space_group": "Cc", "cell": {"a": 16.642, "b": 9.028, "c": 16.975, "beta": 115.66}, "sites": [["Pb", "4a", 0, 0.0308, 0], ["Pb", "4a", 0.0564, 0.468, 0.7913], ["Pb", "4a", 0.1128, 0.3216, 0.597], ["Pb", "4a", 0.169, 0.0319, 0.8916], ["Pb", "4a", 0.182, 0.2534, 0.2296], ["Pb", "4a", 0.2556, 0.3516, 0.4525], ["Pb", "4a", 0.295, 0.3367, 0.8279], ["Pb", "4a", 0.3686, 0.2526, 0.0586], ["Pb", "4a", 0.3873, 0.0395, 0.4021], ["Pb", "4a", 0.4312, 0.3391, 0.6852], ["B", "4a", 0.0265, 0.25, 0.3862], ["B", "4a", 0.0795, 0.087, 0.711], ["B", "4a", 0.4732, 0.09, 0.5881], ["O", "4a", 0.0143, 0.3585, 0.1758], ["O", "4a", 0.034, 0.2081, 0.4687], ["O", "4a", 0.0351, 0.1301, 0.6242], ["O", "4a", 0.0712, 0.0587, 0.2326], ["O", "4a", 0.092, 0.3238, 0.3786], ["O", "4a", 0.1328, 0.1833, 0.7703], ["O", "4a", 0.1946, 0.4646, 0.3153], ["O", "4a", 0.2529, 0.1492, 0.3624], ["O", "4a", 0.3039, 0.144, 0.9272], ["O", "4a", 0.3645, 0.4469, 0.9617], ["O", "4a", 0.4234, 0.1815, 0.5221], ["O", "4a", 0.4462, 0.2741, 0.8158], ["O", "4a", 0.4819, 0.0577, 0.0721], ["I", "4a", 0.1514, 0.3527, 0.0045], ["I", "4a", 0.2732, 0.0432, 0.6398], ["I", "4a", 0.4002, 0.3505, 0.2869]]}}, "values": {"formation_energy_eV_per_atom": -1.589, "energy_above_hull_meV_per_atom": 4, "cohesive_energy_eV_per_atom": 4.6, "band_gap_eV": 2.76, "gap_is_direct": false, "least_direct_gap_eV": 2.81, "density_g_per_cm3": 7.48, "volume_Å3_per_atom": 20.62, "magnetic_order": "none", "formation_energy_with_spin_orbit_eV_per_atom": -1.492, "band_gap_with_spin_orbit_eV": 2.5, "least_direct_gap_with_spin_orbit_eV": 2.59, "dimensions_of_bonding": 3, "is_polar": true, "nearest_neighbours_Å": {"B–O": 1.36, "Pb–O": 2.21, "Pb–I": 3.47}, "neighbours": {"Pb1": "3 O (1 at 2.21, 1 at 2.36 and 1 at 2.39 Å), 3 I (1 at 3.50, 1 at 3.93 and 1 at 4.23 Å) and 6 Pb at 3.70 to 4.08 Å [4 more O at 3.07 to 4.24 Å]", "Pb2": "3 O (1 at 2.25, 1 at 2.31 and 1 at 2.38 Å), 2 I at 3.48 and 3.96 Å and 6 Pb at 3.62 to 4.13 Å [3 more O at 3.02 to 3.48 Å]", "Pb3 and Pb10": "3 O at 2.23 to 2.34 Å and 2 I at 3.51 to 3.63 Å [more O from 3.03 Å]", "Pb4": "4 O at 2.30 to 2.60 Å, 5 Pb at 3.63 to 3.91 Å and 2 I at 3.64 and 3.91 Å [2 more O at 3.47 to 3.81 Å]", "Pb5": "4 O at 2.27 to 2.74 Å, 3 I (1 at 3.47, 1 at 3.79 and 1 at 3.82 Å) and 3 Pb (1 at 3.55, 1 at 3.70 and 1 at 3.84 Å) [1 more O at 3.53 Å]", "Pb6": "5 O (4 at 2.32 to 2.58 and 1 at 3.01 Å), 2 I at 3.53 and 4.16 Å and 9 Pb at 3.55 to 4.20 Å [1 more O at 4.08 Å]", "Pb7": "5 O at 2.31 to 2.85 Å, 2 I at 3.59 and 4.08 Å and 8 Pb at 3.66 to 4.04 Å [1 more O at 3.72 Å]", "Pb8": "4 O at 2.26 to 2.77 Å, 3 I (1 at 3.48, 1 at 3.74 and 1 at 3.85 Å) and 5 Pb at 3.66 to 3.90 Å [1 more O at 3.76 Å]", "Pb9": "4 O (2 at 2.29, 1 at 2.32 and 1 at 2.78 Å), 3 I (1 at 3.53, 1 at 4.17 and 1 at 4.23 Å) and 6 Pb at 3.63 to 4.13 Å [4 more O at 3.62 to 4.29 Å]", "B1, B2 and B3": "3 O at 1.36 to 1.39 Å", "O1 and O3": "1 B at 1.39 Å and 3 Pb (2 at 2.32 to 2.39 and 1 at 2.74 to 2.77 Å)", "O2 and O5": "1 B at 1.37 to 1.39 Å and 2 Pb at 2.26 to 2.47 Å", "O4 and O13": "1 B at 1.39 Å and 3 Pb at 2.32 to 2.78 Å", "O6 and O12": "1 B at 1.37 Å and 2 Pb (1 at 2.23 to 2.33 and 1 at 2.73 to 2.85 Å)", "O7 and O9": "4 Pb at 2.25 to 2.44 Å", "O8": "4 Pb at 2.27 to 2.36 Å", "O10": "4 Pb at 2.21 to 2.58 Å", "O11": "1 B at 1.36 Å and 4 Pb (1 at 2.29 and 3 at 3.01 to 3.07 Å)", "I1": "8 Pb at 3.48 to 4.17 Å", "I2": "9 Pb at 3.53 to 4.23 Å", "I3": "7 Pb at 3.47 to 3.96 Å"}, "shortest_distances_of_other_pairs_Å": {"Pb–B": 2.86}, "lowest_mixture_of_other_formulas": [{"formula": "Pb6O4(BO3)I", "space_group": "Pmmn", "share_of_atoms": 0.517, "formation_energy_eV_per_atom": -1.477, "structure_is_from": "OQMD"}, {"formula": "Pb2(BO3)I", "space_group": "P321", "share_of_atoms": 0.483, "formation_energy_eV_per_atom": -1.718, "structure_is_from": "our own calculations"}], "energy_above_that_mixture_meV_per_atom": 4}, "measured": ["Measured at 100 K: a = 16.642 Å, b = 9.028 Å, c = 16.975 Å and β = 115.66° (Zhou et al., Dalton Transactions, 2019; COD 7700713). The relaxed volume is 4.0% larger. In the measured cell, the relaxed fractional coordinates put every atom within 0.07 Å of its measured place.", "Measured: volume 19.82 Å³/atom (100 K, diffraction)."], "notes_on_the_results": {"notes": ["Through its 3 to 5 O and 2 to 3 I, each Pb shares faces with 1 to 2 Pb, edges with 1 to 8 Pb and 0 to 1 B, and corners with 9 to 14 Pb and 0 to 3 B. Through its 3 O, B1 shares corners with 6 Pb. Through their 3 O, B2 and B3 each share an edge with 1 Pb, and corners with 6 Pb.", "The formation energy is relative to fcc Pb, α-rhombohedral B, O₂ molecules and solid I₂.", "The relaxed crystal is itself among the listed phases, and the Materials Project or the COD lists a sample in its space group.", "No moments survive from a start with parallel spins.", "The band gap is indirect, from the zone-boundary point k = (0.5, 0.5, 0) to Γ. The least direct gap lies at Γ. Here k is in the reciprocal axes of the conventional cell.", "Its band edges weren't searched for again with spin–orbit coupling, so its gap with that may be too wide."]}, "run_times": {"relaxation_and_ground_state": ["The learned potential PET-MAD, first guess at the structure, which DFT may not use (58 atoms): 19 s on 4 vCPUs (Intel Xeon).", "r²SCAN single point, 2 runs (58 atoms): 18 s (9 k-points) and 70 s (15 k-points, spin-polarised) on 16 vCPUs (Intel Xeon).", "r²SCAN relaxation, 2 runs (58 atoms): 54 s (32 k-points, 2 steps) and 1.9 min (15 k-points, 9 steps) on 16 vCPUs.", "r²SCAN single point with band energies, 2 runs (58 atoms, 15 k-points): 98 s (bands at 20 k-points) and 2.0 min (bands at 40 k-points) on 16 vCPUs (Intel Xeon).", "r²SCAN+SOC single point with band energies (58 atoms, 9 k-points, bands at 10 k-points): 5.2 min on 16 vCPUs (Intel Xeon).", "Together these used 3.5 vCPU-hours."]}}